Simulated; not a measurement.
{"formula": "La3Fe4Al2", "space_group": "C2/m", "property": "relaxed structure and formation energy", "method": {"name": "r²SCAN", "program": "dft", "known_error": "On magnetic metals in our tests, it missed measured formation enthalpies by 0.08 eV per atom and volumes by 2% on average. Its competing phases and elements may have used any of our builds. Put on one zero, their energies agreed within 0.13 meV per atom in nine of ten, but about one magnetic run in fifty ended in another state."}, "notes": ["A learned potential took the relaxation's first steps, and DFT finished it. No distortion of lower symmetry was looked for, except any that an order of spins or orbitals brings, so the crystal may be unstable against one.", "The hull is built from a list of measured and predicted phases of these elements, in the same method. Most of those were relaxed by a learned potential and then loosely by DFT, which in a few left the potential's cell as it was.", "In our tests the cohesive energies of 22 transition metals missed by 0.4 eV per atom on average, and a compound carries its elements' errors in proportion.", "The states at the Fermi level are averaged over about 0.1 eV.", "A label such as La1 counts that element's sites, in the structure's order.", "The formation energy is relative to double hcp La, ferromagnetic bcc Fe and fcc Al.", "Our list of phases has no other structure of this formula, so none was compared.", "r²SCAN puts the magnetic metals Cr, Fe and Co too low in energy beside many of their compounds, so one that has been made can seem unstable, most of all where that element is among its competing phases. In our tests, the formation energies of CoSb, Co₂P, Zr₂Co, HfCo₂, FeGe, FeSi and Cr₃Si lay about 0.1 to 0.2 eV per atom above measured ones, but those of Pt's alloys with Cr or Fe (CrPt₃, FePt, FePt₃ and Fe₃Pt) lay about as far below.", "r²SCAN can give a metal moments that are too large, or that the real one lacks, and can choose the wrong order."], "caution": "Some of these results are doubtful; see the notes after them.", "values": {"formation_energy_eV_per_atom": -0.018, "energy_above_hull_meV_per_atom": 194, "cohesive_energy_eV_per_atom": 4.2, "band_gap_eV": 0.0, "states_at_fermi_level_per_eV_per_atom": 0.68, "unenhanced_sommerfeld_coefficient_mJ_per_K2_per_mol_of_atoms": 1.61, "density_g_per_cm3": 5.88, "volume_Å3_per_atom": 21.78, "magnetic_order": "antiferromagnetic", "kind_of_order_is_decided_in_this_method": true, "net_moment_μB_per_formula_unit": 0.0, "dimensions_of_bonding": 3, "is_polar": false, "nearest_neighbours_Å": {"Fe–Al": 2.51, "Fe–Fe": 2.55, "La–Fe": 2.83}, "neighbours": {"La1": "8 Fe (2 at 2.83, 2 at 3.30 and 4 at 3.52 Å, the nearest two 180° apart), 6 Al at 3.63 Å and 4 La at 3.89 Å", "La2": "6 Fe at 3.12 to 3.23 Å, 4 Al (1 at 3.26, 1 at 3.33 and 2 at 3.53 Å) and 5 La (1 at 3.69, 2 at 3.76 and 2 at 3.89 Å)", "Fe1": "2 Fe at 2.55 and 2.77 Å, 2 Al at 2.57 Å and 6 La at 3.14 to 3.30 Å", "Fe2": "3 Al (2 at 2.51 and 1 at 2.53 Å), 3 Fe (1 at 2.55 and 2 at 2.60 Å) and 4 La (1 at 2.83, 1 at 3.12 and 2 at 3.52 Å)", "Al": "5 Fe (2 at 2.51, 1 at 2.53 and 2 at 2.57 Å) and 7 La at 3.26 to 3.63 Å [distorted icosahedron]"}, "lowest_mixture_of_other_formulas": [{"formula": "Fe", "share_of_atoms": 0.444}, {"formula": "LaAl", "space_group": "Cmcm", "share_of_atoms": 0.333, "formation_energy_eV_per_atom": -0.466, "structure_is_from": "the Materials Project"}, {"formula": "La3Al", "space_group": "P6_3/mmc", "share_of_atoms": 0.222, "formation_energy_eV_per_atom": -0.259, "structure_is_from": "the Materials Project"}], "energy_above_that_mixture_meV_per_atom": 194}, "structure": {"cell": {"a": 10.818, "b": 4.387, "c": 8.428, "beta": 101.41}, "sites": [["La", "2a", 0, 0, 0], ["La", "4i", 0.3754, 0, 0.6216], ["Fe", "4i", 0.0859, 0, 0.6454], ["Fe", "4i", 0.2408, 0, 0.9162], ["Al", "4i", 0.3245, 0, 0.2182]], "relaxed_in": "r²SCAN", "before_relaxation": {"source": "a calculated one from the Open Quantum Materials Database", "space_group": "C2/m", "cell": {"a": 10.372, "b": 4.269, "c": 8.286, "beta": 99.45}, "sites": [["La", "2a", 0, 0, 0], ["La", "4i", 0.3727, 0, 0.621], ["Fe", "4i", 0.0846, 0, 0.639], ["Fe", "4i", 0.2414, 0, 0.9205], ["Al", "4i", 0.3249, 0, 0.2195]]}}, "notes_on_the_results": {"notes": ["In its magnetic order, a distortion strains the crystal by up to 0.8% and shifts atoms by up to 0.04 Å, which is averaged out in the structure that is given."]}, "run_times": {"relaxation_and_ground_state": ["The learned potential PET-OMat, first guess at the structure, which DFT may not use (9 atoms): 10 s on 4 vCPUs (AMD EPYC).", "r²SCAN single point, 2 runs (9 atoms): 16 s (240 k-points, light settings) and 18 s (60 k-points, spin-polarised) on 4 vCPUs (Intel Xeon).", "r²SCAN single point, 38 runs (spin-polarised): from 10 s (9 atoms, 240 k-points, light settings) to 3.4 min (18 atoms, 240 k-points) on 16 vCPUs, summing to 19 min.", "r²SCAN relaxation, 5 runs (spin-polarised): from 27 s (9 atoms, 225 k-points, 8 steps) to 3.7 min (18 atoms, 112 k-points, 11 steps) on 16 vCPUs, summing to 6.6 min.", "r²SCAN single point with band energies (18 atoms, 240 k-points, bands at 334 k-points, spin-polarised): 1.9 min on 16 vCPUs (AMD EPYC).", "Together these used 7.5 vCPU-hours."]}}